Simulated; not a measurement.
{"formula": "La2MoO6", "space_group": "I4_1/acd", "property": "band gap under pressure", "method": {"name": "r²SCAN, from cells of slightly less and more volume with the shape and atoms relaxed, at 0 K", "program": "dft", "known_error": "In our tests of r²SCAN on nine mostly stiff crystals without moments, the gap's dE/d ln V was on average 1.0 eV from the measured one and its dE/dP 7 meV per GPa, though a soft crystal's error per GPa can be many times that."}, "notes": ["The remaining notes are on the crystal's structure and ground state.", "In a wide-gap oxide of Ti, V, Nb, Ta, Mo or W, the gap in r²SCAN is typically 0 to 15% below the measured edge of absorption, by our tests."], "structure": {"origin_choice": 2, "cell": {"a": 5.799, "c": 32.122}, "sites": [["La", "16d", 0, 0.25, 0.0385], ["Mo", "8a", 0, 0.25, 0.375], ["O", "16e", 0.2441, 0, 0.25], ["O", "32g", 0.1667, 0.0816, 0.8398]], "relaxed_in": "r²SCAN", "starting_structure": "a calculated one from the Materials Project"}, "values": {"gap_slope_with_pressure_meV_per_GPa": -47.6, "gap_slope_with_log_volume_eV": 4.93, "least_direct_gap_slope_with_log_volume_eV": 4.04, "hydrostatic_bulk_modulus_GPa": 104}, "ground_state": {"method": "r²SCAN", "program": "dft", "energy_above_hull_meV_per_atom": 0, "band_gap_eV": 3.05, "magnetic_order": "none"}, "notes_on_the_results": {"notes": ["With 2% less and more volume (steps of 0.02 in ln V), and the shape and atoms relaxed, the pressure changes by +2.17 and −1.97 GPa, which is a bulk modulus of 104 GPa. Each 1% of volume changes a by 0.39% and c by 0.23%.", "The r²SCAN gap changes by −98 meV when squeezed and by +99 meV when stretched, so dE/d ln V is 4.93 eV and dE/dP is −47.6 meV per GPa.", "The least direct gap changes by −81 meV when squeezed and by +80 meV when stretched, so its dE/d ln V is 4.04 eV and its dE/dP is −39.0 meV per GPa."]}, "run_times": {"this_property": ["r²SCAN relaxation in a fixed cell, 5 runs (36 atoms, 100 k-points): from 13 s (1 step) to 1.8 min (4 steps) on 16 vCPUs, summing to 4.7 min.", "r²SCAN single point with band energies, 3 runs (36 atoms, 25 k-points, bands at 31 k-points): 11 s each on 16 vCPUs (AMD EPYC), summing to 33 s.", "Together these used 84 vCPU-minutes."]}}